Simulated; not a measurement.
{"conductor": "Ru (hcp)", "boundary": "(10-13)[1-210] symmetric tilt boundary", "disorientation_deg": 62, "guest": "Cu", "series": ["The resistance that guests add to the (10-13)[1-210] symmetric tilt boundary of Ru (hcp)", "The resistance that Cu adds to conductors' grain boundaries"], "method": "Landauer transmission at zero bias between two semi-infinite perfect crystals, from plane-wave PAW DFT in our DFT code, in r²SCAN, PBEsol and LAK (the meta-GGA of Lebeda, Aschebrock and Kümmel), all on one structure. The junction's potential comes from a slab of 78 atoms, with about 15 Å or more of each crystal, k-points that span 38 Å or more, a Gaussian smearing of 0.1 eV and no search for lower electronic states. Each crystal's potential comes from a bulk run of its own. The plane waves fade out smoothly around 450 eV in r²SCAN, 360 eV in PBEsol and 570 eV in LAK. The conductance per area, G, is averaged over the electrons' energies at 300 K, with the atoms at rest, and is summed over 1,037 inequivalent k-points in r²SCAN, which the program refined. With G₁ and G₂ the perfect crystals' ballistic conductances, the specific resistance is 1/G − (1/G₁ + 1/G₂)/2, a formula that takes the arriving electrons' directions to be randomised. 1 fΩ m² is 10⁻¹⁵ Ω m². Those sizes and methods are of the cell with 4.5 guests per nm². The clean boundary has the same cutoffs, in its own repeat.", "structure_found_by": "The clean boundary is flat, ordered and at 0 K. 1,768 trials on interatomic potentials, ranked by the learned potential PET-MAD, proposed its forms. r²SCAN relaxed the best in a periodic bicrystal, whose boundaries are about 13 Å apart, and this is the lowest that ended soundly, or the simplest that ties with it. It was then set between two perfect crystals at r²SCAN's lattice, which were held at the offset of that bicrystal's grains, and r²SCAN relaxed the 18 Å between them again, in a slab with about 7 Å or more of each. At 1.5 guests per nm², a learned potential proposed the guest's sites, r²SCAN relaxed 6 of them, and the lowest sound one was taken. Each denser cell starts from that site in a smaller repeat, with no new search, so it needn't be the lowest form at its coverage, and whether it would form wasn't calculated. Every cell was relaxed as a bicrystal with guests at one of its two boundaries, whose grains could part and slide, and then between perfect crystals as the clean one was. The guests are an ordered array, and not a random one. The dilute guest had no moment over 0.1 μB, so no cell has spin.", "tests": "On 15 ordered grain boundaries in 11 conductors, 25 Å of each crystal in the slab changed the resistance by at most 0.5%. Relaxing a region about 10 Å thicker around each of those boundaries changed its resistance by at most 2%. As a second code, SIESTA with TBtrans repeated 200 of our smaller ordered boundaries in PBEsol, on the same structures and by the same formula. Of those, 95 had a guest, and 183 were drawn at random. It gave no result on 2 more. Our DFT code's whole resistance differed from SIESTA's by a median 1.3%, and by at most 20%. In seven null tests, in which the guest was the host's own atom in a shaken supercell, the resistance came within 1.5% of the clean boundary's, and our margin for a real change is twice that. Without the refined run, what the guests add in the main method moved by a median 0.2% of the clean boundary's resistance, and by at most 3%, in 51 cells of 19 cases. A null test at copper's coherent twin was then 3.6% off, so without that run the margin is 7% at a boundary that reflects under a tenth.", "lab_check": "We found no usable measurement of what a known amount of an impurity adds to a boundary's resistance. On elemental metals' clean boundaries this method missed its lab check, as in earlier studies, since real polycrystals resisted up to several times as much.", "the_dilute_site": {"about": "In r²SCAN, PBEsol and RPBE, on r²SCAN's structures, scaled to each method's lattice, at a fixed length and at 0 K. A negative energy favours the boundary over the guest's lowest site in the bulk. In 20 tests, twice the area moved such an energy by about 0.04 eV on average (3 to 6% of the mean size), and by 0.2 eV at most. The lab check above isn't of these energies.", "sort": "in place of Ru", "distance_from_the_boundary's_plane_A": 1.25}, "by_coverage": [{"guests_per_nm2": 1.5, "guests'_spacing_along_their_rows_and_between_those_A": [8.1, 8.2], "doubts": ["Some of these results are doubtful; see the notes after them."], "results": {"r²SCAN": {"specific_resistance_fOhm_m2": 0.377, "conductance_per_fOhm_m2": 1.06, "perfect_crystal's_ballistic_conductance_per_fOhm_m2": 1.76, "percent_of_channels_reflected": 39.9, "program's_estimate_of_the_k_sum's_error_in_the_conductance_percent": 0.8}, "PBEsol": {"specific_resistance_fOhm_m2": 0.378, "conductance_per_fOhm_m2": 1.053, "perfect_crystal's_ballistic_conductance_per_fOhm_m2": 1.75, "percent_of_channels_reflected": 39.9, "program's_estimate_of_the_k_sum's_error_in_the_conductance_percent": 0.7}, "LAK": {"specific_resistance_fOhm_m2": 0.377, "conductance_per_fOhm_m2": 1.063, "perfect_crystal's_ballistic_conductance_per_fOhm_m2": 1.77, "percent_of_channels_reflected": 40.1, "program's_estimate_of_the_k_sum's_error_in_the_conductance_percent": 0.9}}, "clean_boundary's_specific_resistance_fOhm_m2": {"r²SCAN": 0.319, "PBEsol": 0.32, "LAK": 0.319}, "added_resistance_fOhm_m2": {"r²SCAN": 0.058, "PBEsol": 0.058, "LAK": 0.059}, "added_as_percent_of_the_clean": {"r²SCAN": 18, "PBEsol": 18, "LAK": 18}, "agreement": "All 3 methods with a value have it raise the resistance, by 18%.", "in_r²SCAN": {"guest's_neighbours_within_1.25_times_its_shortest_bonds_A": {"Ru": [2.5, 2.57, 2.63, 2.63, 2.64, 2.64, 2.72, 2.72, 2.74, 2.74, 2.76]}, "widening_over_the_clean_boundary_A": -0.02, "grains'_slide_from_the_start_A": 0.01, "largest_change_in_a_distance_under_3.5_A_from_the_start_A": 0.01, "guest's_Bader_charge_e": 0.05}, "notes_on_the_results": {"doubts": ["In r²SCAN and PBEsol and LAK this cell or the clean one lacks the second, refined self-consistent run, so their difference is less sure.", "In the transmission's longer slab r²SCAN leaves a force of 0.16 eV/Å on a relaxed atom."]}}, {"guests_per_nm2": 2.25, "guests'_spacing_along_their_rows_and_between_those_A": [5.4, 8.2], "doubts": ["Some of these results are doubtful; see the notes after them."], "results": {"r²SCAN": {"specific_resistance_fOhm_m2": 0.416, "conductance_per_fOhm_m2": 1.016, "perfect_crystal's_ballistic_conductance_per_fOhm_m2": 1.76, "percent_of_channels_reflected": 42.2, "program's_estimate_of_the_k_sum's_error_in_the_conductance_percent": 1.0}, "PBEsol": {"specific_resistance_fOhm_m2": 0.416, "conductance_per_fOhm_m2": 1.011, "perfect_crystal's_ballistic_conductance_per_fOhm_m2": 1.75, "percent_of_channels_reflected": 42.1, "program's_estimate_of_the_k_sum's_error_in_the_conductance_percent": 1.0}, "LAK": {"specific_resistance_fOhm_m2": 0.416, "conductance_per_fOhm_m2": 1.018, "perfect_crystal's_ballistic_conductance_per_fOhm_m2": 1.76, "percent_of_channels_reflected": 42.3, "program's_estimate_of_the_k_sum's_error_in_the_conductance_percent": 1.0}}, "clean_boundary's_specific_resistance_fOhm_m2": {"r²SCAN": 0.319, "PBEsol": 0.32, "LAK": 0.319}, "added_resistance_fOhm_m2": {"r²SCAN": 0.097, "PBEsol": 0.096, "LAK": 0.097}, "added_as_percent_of_the_clean": {"r²SCAN": 30, "PBEsol": 30, "LAK": 31}, "agreement": "All 3 methods with a value have it raise the resistance, by 30% to 31%.", "in_r²SCAN": {"guest's_neighbours_within_1.25_times_its_shortest_bonds_A": {"Ru": [2.5, 2.58, 2.63, 2.63, 2.63, 2.64, 2.7, 2.71, 2.74, 2.74, 2.75]}, "widening_over_the_clean_boundary_A": -0.02, "grains'_slide_from_the_start_A": 0.02, "largest_change_in_a_distance_under_3.5_A_from_the_start_A": 0.07, "guest's_Bader_charge_e": 0.06}, "notes_on_the_results": {"doubts": ["In r²SCAN and PBEsol and LAK this cell or the clean one lacks the second, refined self-consistent run, so their difference is less sure.", "In the transmission's longer slab r²SCAN leaves a force of 0.15 eV/Å on a relaxed atom."]}}, {"guests_per_nm2": 4.5, "guests'_spacing_along_their_rows_and_between_those_A": [2.7, 8.2], "doubts": ["Some of these results are doubtful; see the notes after them."], "results": {"r²SCAN": {"specific_resistance_fOhm_m2": 0.492, "conductance_per_fOhm_m2": 0.9437, "perfect_crystal's_ballistic_conductance_per_fOhm_m2": 1.76, "percent_of_channels_reflected": 46.4, "program's_estimate_of_the_k_sum's_error_in_the_conductance_percent": 0.8}, "PBEsol": {"specific_resistance_fOhm_m2": 0.493, "conductance_per_fOhm_m2": 0.94, "perfect_crystal's_ballistic_conductance_per_fOhm_m2": 1.75, "percent_of_channels_reflected": 46.3, "program's_estimate_of_the_k_sum's_error_in_the_conductance_percent": 0.8}, "LAK": {"specific_resistance_fOhm_m2": 0.494, "conductance_per_fOhm_m2": 0.9431, "perfect_crystal's_ballistic_conductance_per_fOhm_m2": 1.77, "percent_of_channels_reflected": 46.6, "program's_estimate_of_the_k_sum's_error_in_the_conductance_percent": 0.8}}, "clean_boundary's_specific_resistance_fOhm_m2": {"r²SCAN": 0.319, "PBEsol": 0.32, "LAK": 0.319}, "added_resistance_fOhm_m2": {"r²SCAN": 0.173, "PBEsol": 0.172, "LAK": 0.176}, "added_as_percent_of_the_clean": {"r²SCAN": 54, "PBEsol": 54, "LAK": 55}, "agreement": "All 3 methods with a value have it raise the resistance, by 54% to 55%.", "in_r²SCAN": {"guest's_neighbours_within_1.25_times_its_shortest_bonds_A": {"Ru": [2.49, 2.54, 2.62, 2.62, 2.66, 2.66, 2.7, 2.7, 2.76], "Cu": [2.7, 2.7]}, "widening_over_the_clean_boundary_A": -0.06, "grains'_slide_from_the_start_A": 0.07, "largest_change_in_a_distance_under_3.5_A_from_the_start_A": 0.07, "guest's_Bader_charge_e": 0.06}, "notes_on_the_results": {"doubts": ["In r²SCAN and PBEsol and LAK this cell or the clean one lacks the second, refined self-consistent run, so their difference is less sure.", "In the transmission's longer slab r²SCAN leaves a force of 0.15 eV/Å on a relaxed atom."]}}], "the_boundary": {"about": "In r²SCAN, for the clean boundary in the periodic bicrystal. A bond joins atoms within 3.24 Å. An atom is disturbed if its neighbours lie, as a root mean square, over a tenth of the shortest bond from their places in either grain.", "lattice_constants_A": [2.704, 2.704, 4.262], "energy_J_m2": 0.772, "excess_volume_A3_per_A2": 0.11, "repeat's_area_A2": 22.2, "the_boundary's_plane_is": "a mirror", "disturbed_atoms_per_nm2": 18.0, "net_bonds_missing_per_nm2": 4.5, "shortest_distances_A": {"bicrystal": {"Ru–Ru": 2.51}, "bulk": {"Ru–Ru": 2.64}}}, "structure_at_4.5_guests_per_nm2": {"guest's_place_among_the_atoms_between_counted_from_0": 13, "repeat_in_the_plane_A": [[2.7041, 0.0, 0.0], [-1.3521, 8.2173, 0.0]], "lower_crystal": {"fills_the_heights_below_A": 4.315, "vectors_A": [[-2.7041, 0.0, 0.0], [1.3521, -8.2173, 0.0], [-1.3521, 2.0022, 1.2147]], "atoms_A": [["Ru", -0.676, 5.334, 6.238], ["Ru", 0.676, 4.896, 8.465]]}, "atoms_between_A": [["Ru", 0.676, 7.09, 4.828], ["Ru", 0.676, 3.316, 5.034], ["Ru", 0.676, 0.875, 6.042], ["Ru", -0.676, 5.321, 6.242], ["Ru", 2.028, 2.893, 7.258], ["Ru", 0.676, 7.331, 7.44], ["Ru", 0.676, 4.883, 8.472], ["Ru", 0.676, 1.109, 8.658], ["Ru", -0.676, 6.89, 9.663], ["Ru", 2.028, 3.136, 9.915], ["Ru", 2.028, 0.679, 10.818], ["Ru", 0.676, 5.096, 11.133], ["Ru", 0.676, 2.685, 12.134], ["Cu", -0.676, 7.074, 12.198], ["Ru", 2.028, 0.83, 13.444], ["Ru", -0.676, 4.619, 13.458], ["Ru", -0.676, 7.076, 14.69], ["Ru", 0.676, 2.639, 14.752], ["Ru", 0.676, 5.056, 15.75], ["Ru", 2.028, 0.605, 16.043], ["Ru", 2.028, 3.043, 17.0], ["Ru", -0.676, 6.804, 17.245], ["Ru", 0.676, 1.046, 18.239], ["Ru", 0.676, 4.815, 18.429], ["Ru", 0.676, 7.264, 19.459], ["Ru", 2.028, 2.824, 19.659], ["Ru", -0.676, 5.259, 20.663], ["Ru", 0.676, 0.823, 20.877], ["Ru", 0.676, 3.256, 21.879], ["Ru", 0.676, 7.027, 22.077]], "upper_crystal": {"fills_the_heights_above_A": 22.589, "vectors_A": [[2.7041, 0.0, 0.0], [-1.3521, 8.2173, 0.0], [1.3521, -2.0022, 1.2147]], "atoms_A": [["Ru", 2.028, 2.826, 19.653], ["Ru", 0.676, 3.264, 21.88]]}}, "run_times": ["r²SCAN relaxation between two leads, in our DFT code (54 atoms): 9 s on one H200.", "r²SCAN relaxation of a bicrystal and its third vector, in our DFT code, 4 runs (88 to 132 atoms): 27 to 439 s each on 32 vCPUs (AMD EPYC, Intel Xeon).", "r²SCAN relaxation between two leads, in our DFT code, 2 runs (54 to 162 atoms): 81 to 721 s each on 32 vCPUs (AMD EPYC 9755).", "r²SCAN transmission in our DFT code, 3 runs (78 to 234 atoms): 92 to 251 s each on one H100.", "PBEsol transmission in our DFT code, 4 runs (78 to 234 atoms): 48 to 254 s each on one H100.", "LAK transmission in our DFT code, 3 runs (78 to 234 atoms): 104 to 287 s each on one H100.", "r²SCAN transmission in our DFT code (78 atoms): 558 s on 32 vCPUs (Intel Xeon).", "LAK transmission in our DFT code (78 atoms): 797 s on 32 vCPUs (AMD EPYC 9755).", "r²SCAN relaxation between two leads, in our DFT code (108 atoms): 16 s on one H100.", "r²SCAN relaxation of a bicrystal and its third vector, in our DFT code, 2 runs (44 atoms): 54 to 256 s each on 16 vCPUs (Intel Xeon)."]}